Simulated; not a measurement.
{"formula": "Sc3Co3Ga8", "space_group": "Immm", "property": "magnetic ground state among collinear orders", "method": {"name": "r²SCAN", "program": "dft", "known_error": "On metals of V to Ni other than oxides and halides in our tests, it told rightly whether a magnet has a net moment or is an antiferromagnet in 82 of 96, made strong magnets' net moments 14% too large on average, and gave moments to 13 of 22 that have no magnetic order. Its competing phases and elements may have used any of our builds. Put on one zero, their energies agreed within 0.13 meV per atom in nine of ten, but about one magnetic run in fifty ended in another state."}, "notes": ["The moments are spins alone, and a site's is that within a sphere whose radius is about 0.4 of its atom's shortest bond.", "A label such as Sc2 counts that element's sites, in the structure's order.", "r²SCAN puts the magnetic metals Cr, Fe and Co too low in energy beside many of their compounds, so one that has been made can seem unstable, most of all where that element is among its competing phases.", "Plain r²SCAN's moments in the antiferromagnetic metals that we tested were about right where the measured ones are large, but 1 to 2 μB too high where those are about 2 μB or less. Plain r²SCAN also gives moments, small or large, to many metals that have no magnetic order."], "caution": "Some of these results are doubtful; see the notes after them.", "structure": {"cell": {"a": 4.043, "b": 9.232, "c": 11.733}, "sites": [["Sc", "2a", 0, 0, 0], ["Sc", "4i", 0, 0, 0.306], ["Co", "2d", 0.5, 0, 0.5], ["Co", "4h", 0, 0.1661, 0.5], ["Ga", "8l", 0, 0.2911, 0.1298], ["Ga", "8l", 0, 0.3655, 0.3505]], "relaxed_in": "r²SCAN", "starting_structure": "a calculated one from the Alexandria database"}, "values": {"magnetic_order": "antiferromagnetic", "kind_of_order_is_decided_in_this_method": true, "net_moment_μB_per_formula_unit": 0.0, "site_moments_μB": {"Sc2": [0.04, -0.04], "Co1": [1.73, -1.73], "Co2": [1.45, -1.45]}, "list_of_orders": [{"order": "the ground state's order (spins opposed in none of the Co1–Co2 pairs at 2.54 Å, none of the Co2–Co2 pairs at 6.16 Å, all at 6.39 Å and all of the Co1–Co2 pairs at 6.63 Å)", "energy_meV_per_magnetic_atom": -23}, {"order": "spins opposed in none of the Co1–Co2 pairs at 2.54 Å, all of the Co2–Co2 pairs at 6.16 Å, half at 6.39 Å and half of the Co1–Co2 pairs at 6.63 Å", "energy_meV_per_magnetic_atom": -18.5}, {"order": "parallel spins", "energy_meV_per_magnetic_atom": 0}, {"order": "spins opposed in all of the Co1–Co2 pairs at 2.54 Å, none of the Co2–Co2 pairs at 6.16 Å, none at 6.39 Å and all of the Co1–Co2 pairs at 6.63 Å (1.0 to 1.6 μB on Co)", "energy_meV_per_magnetic_atom": 121}]}, "ground_state": {"method": "r²SCAN", "program": "dft", "energy_above_hull_meV_per_atom": 42}, "notes_on_the_results": {"notes": ["By their coarse meshes of k-points, the list's energies can be several meV off.", "Spins are parallel out to 6.26 Å, and opposed in all of the Co2–Co2 pairs at 6.40 Å and in all of the Co1–Co2 pairs at 6.63 Å. The spins form alternating (001) layers, 5.9 Å apart.", "This is the lowest state found from 13 collinear starts. The list's distances and energies, per Co, are from rougher runs with fewer k-points, on the structure relaxed from parallel spins. With the two compared states relaxed and with the full k-points, this state lies 25 meV per Co below parallel spins. The list leaves out further states, from +23 up."]}}